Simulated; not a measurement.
{"film": "amorphous In–Ga–Zn oxide (In:Ga:Zn = 1:3:2)", "defect": "one added H", "method": "Plane-wave PAW DFT in VASP 6.6.1, with the potentials In_d, Ga_d_GW, Zn, O and H, at 450 eV, in a periodic amorphous cell of about 72 metal atoms, made self-consistent at the one k-point (¼, ¼, ¼). Each run begins with a rough one in PBEsol, which in a charged cell gives a BRMIX warning, as it starts from neutral atoms. Every run is a single point at a structure that r²SCAN relaxed in our DFT code, in a cell that a learned potential had quenched. A defect's structure is a minimum from a search about one site. It needn't be the lowest there, nor its charge the stable one. The cell has one defect for about 100 O, and a uniform background cancels any charge. Its O are matched to the perfect film's by the least movement, which also names any vacant site, and a distance from the defect is from the nearest of that site and its H. The O K edge is the absorption of X-rays by one O's 1s electron, in the dipole approximation, as the mean of three polarisations. The cell is made self-consistent, without spin, with a whole 1s electron or half of one taken from that O and from the cell, in the meta-GGA r²SCAN or LAK. With that density held, the empty levels are found at four special k-points. A line's energy is its level, plus the cost in total energy of the whole hole in the same functional, plus one constant for each method, which puts crystalline ZnO's highest peak at 537.6 eV, the median of seven published spectra, which span 1.1 eV. Lines are Gaussians, 1 eV wide at half height, and there are no vibrations or excitations of a second electron. Everything is for 528 to 548 eV. The edge is where the cross-section first reaches 0.25 Mb, the mean energy is weighted by it, and a peak is a maximum that stands out by 3% of the highest. An initial-state shift is the depth of r²SCAN's 1s level with no hole, less the mean in the perfect cell. For that, the levels of the half of the atoms that lie furthest from the defect are aligned with the perfect cell's. The O is the hydroxyl's, or at a vacancy the one within 4 Å whose level the vacancy changes most, up or down. It's compared with the O at the same site of the perfect film. A film's spectrum would be the mean over all its O. The initial-state shifts aren't corrected for the charged defect's periodic images or background. In, Ga and Zn count as bonded to O within 2.65, 2.35 and 2.5 Å, and to H within 2.45, 2.2 and 2.25, and H to O within 1.3.", "film's_making": "The film is modelled by 8 cubic, periodic and stoichiometric cells of 168 atoms, with no surface and no hydrogen of their own. A learned potential cooled each from a melt, at 10 K/ps from 1,900 to 700 K, at no pressure. r²SCAN relaxed the cells to zero pressure, though a cube keeps a shear stress of about 1 GPa, and aged them: it put a vacancy (neutral, and +2) or a proton at each O, or a hydride beside each metal atom, relaxed, undid that and relaxed again, and kept any form that was over 0.04 eV lower with no O–O or metal–metal bond. A wider search can still find lower ones. A sputtered or ALD film isn't made so, and its structure may differ.", "known_errors": "At three sites in r²SCAN with a whole hole, a 3×3×3 mesh in place of the four k-points changed the cross-section by 1% on average, and moved the edge and peaks by at most 0.1 eV, though a faint peak can come or go. No larger cell was tried, and no second code has repeated a spectrum.", "lab_check": "Six measured peaks of crystalline β-Ga₂O₃, In₂O₃ and Mg(OH)₂ were compared with our nearest ones. On the scale that we had fixed beforehand, from the highest peaks of ZnO and MgO, r²SCAN's with a whole hole were 1.0 eV off on average, or 30% of the peaks' spacing, which misses our bar of 15%. That matched different peaks of MgO, so after seeing the spectra we set the scale here on ZnO alone. On it the miss is 0.5 eV (15%) with a whole hole in either functional, which is no fresh test. Half a hole does as well on the oxides, but gives no separate first peak in the hydroxide. The heights weren't checked, and we found no measured spectrum of a film like these or of a defect.", "series": "O K edges: added H atoms in amorphous In–Ga–Zn oxide (In:Ga:Zn = 1:3:2)", "cell": {"name": "cell 8, site 94", "atoms_with_no_defect": "In12 Ga36 Zn24 O96", "side_Å": 12.84, "film's_density_g/cm³": 5.48}, "charge": "+1", "hydrogen_is": "a hydroxyl", "atoms_within_4_Å_of_the_defect_or_described_below,_by_their_numbers_in_this_cell,_xyz_in_Å": "H 168: 0.00 0.00 0.00; O 94: 0.29 0.67 -0.68; O 162: -0.86 -0.97 1.06; Ga 43: 2.19 0.58 -0.89; Ga 25: -0.46 2.43 -0.35; Ga 47: -1.84 0.55 1.65; Zn 49: -1.30 -2.23 -0.41; O 133: -1.01 2.18 1.40; O 153: -0.70 -1.77 -2.34; O 79: 2.37 -1.06 -1.60; In 1: -1.38 0.32 -2.77; O 83: -2.10 1.94 -1.27; O 166: 2.90 1.17 0.71; Ga 38: -0.48 -1.70 2.80; In 7: 2.45 -0.13 2.29; O 124: -1.16 0.36 3.32; O 127: 2.79 -1.88 1.10; O 165: -0.13 2.88 -2.33; Zn 52: 1.23 -1.44 -3.21; O 159: -0.21 -3.78 -0.09; O 80: -3.54 0.81 1.12; O 107: 2.63 2.09 -1.79; O 92: 0.82 3.73 -0.03; O 125: 0.44 0.40 -3.77; O 101: -3.31 -0.07 -2.10; O 109: 1.21 -1.24 3.52", "O": "atom 94", "is": "a hydroxyl's O", "neighbours_(and_how_many_O_each_metal_has)": "Ga at 1.91 Å (4 O), Ga at 1.94 Å (5 O); H at 0.997 Å", "from_the_defect_Å": 1.0, "in_the_perfect_film": "Ga at 1.84 Å (4 O), Ga at 1.86 Å (5 O), In at 2.22 Å (6 O)", "moved_from_there_Å": 0.36, "initial-state_shift_in_r²SCAN_eV": 1.4, "of_which_the_change_from_the_perfect_film_eV": 1.64, "absorption_in_the_perfect_film": {"cross-section_in_Mb_at_every_0.5_eV_from_528_eV": {"r²SCAN, whole hole": "0.00 0.00 0.00 0.00 0.00 0.00 0.01 0.04 0.11 0.26 0.43 0.73 1.14 1.17 0.94 0.80 0.75 0.78 0.78 0.74 0.78 0.80 0.78 0.80 0.74 0.60 0.49 0.44 0.41 0.40 0.40 0.41 0.41 0.40 0.39 0.36 0.34 0.35 0.35 0.34 0.34", "r²SCAN, half a hole": "0.00 0.00 0.00 0.00 0.00 0.01 0.03 0.08 0.16 0.25 0.34 0.56 0.90 1.05 0.96 0.86 0.87 0.95 0.90 0.88 0.93 0.91 0.98 1.04 0.95 0.79 0.69 0.60 0.54 0.51 0.50 0.52 0.53 0.51 0.47 0.42 0.42 0.42 0.40 0.40 0.41", "LAK, whole hole": "0.00 0.00 0.00 0.00 0.00 0.00 0.01 0.04 0.12 0.26 0.42 0.70 1.10 1.13 0.94 0.79 0.75 0.77 0.74 0.68 0.72 0.77 0.75 0.78 0.73 0.60 0.48 0.43 0.40 0.40 0.41 0.41 0.41 0.40 0.38 0.35 0.33 0.34 0.34 0.33 0.34"}, "peaks_in_eV_(and_Mb)": {"r²SCAN, whole hole": "534.2 (1.22), 538.3 (0.80)", "r²SCAN, half a hole": "534.5 (1.05), 536.5 (0.95), 539.4 (1.04), 543.8 (0.53)", "LAK, whole hole": "534.3 (1.17), 539.5 (0.78)"}, "edge_eV": {"r²SCAN, whole hole": 532.47, "r²SCAN, half a hole": 532.52, "LAK, whole hole": 532.48}, "mean_energy_eV": {"r²SCAN, whole hole": 538.81, "r²SCAN, half a hole": 539.22, "LAK, whole hole": 538.82}}, "absorption_with_the_defect": {"cross-section_in_Mb_at_every_0.5_eV_from_528_eV": {"r²SCAN, whole hole": "0.00 0.00 0.00 0.00 0.00 0.00 0.00 0.00 0.00 0.00 0.01 0.05 0.15 0.34 0.54 0.76 0.94 0.94 0.88 0.86 0.96 1.28 1.53 1.56 1.48 1.23 0.92 0.73 0.64 0.54 0.45 0.42 0.38 0.34 0.31 0.31 0.32 0.31 0.28 0.29 0.30", "r²SCAN, half a hole": "0.00 0.00 0.00 0.00 0.00 0.00 0.00 0.00 0.00 0.01 0.03 0.08 0.18 0.29 0.39 0.54 0.70 0.75 0.70 0.64 0.73 0.95 1.09 1.19 1.35 1.63 1.72 1.45 1.20 0.99 0.84 0.71 0.57 0.47 0.44 0.45 0.44 0.38 0.36 0.35 0.37", "LAK, whole hole": "0.00 0.00 0.00 0.00 0.00 0.00 0.00 0.00 0.00 0.00 0.01 0.05 0.14 0.32 0.51 0.71 0.89 0.92 0.89 0.89 0.96 1.22 1.44 1.49 1.45 1.24 0.92 0.72 0.64 0.56 0.46 0.42 0.39 0.34 0.32 0.31 0.32 0.31 0.28 0.28 0.28"}, "peaks_in_eV_(and_Mb)": {"r²SCAN, whole hole": "536.2 (0.96), 539.3 (1.57)", "r²SCAN, half a hole": "536.4 (0.75), 540.8 (1.75)", "LAK, whole hole": "539.6 (1.49)"}, "edge_eV": {"r²SCAN, whole hole": 534.27, "r²SCAN, half a hole": 534.3, "LAK, whole hole": 534.32}, "mean_energy_eV": {"r²SCAN, whole hole": 539.82, "r²SCAN, half a hole": 540.64, "LAK, whole hole": 539.86}}, "change_from_the_perfect_film_eV": {"edge": {"r²SCAN, whole hole": 1.79, "r²SCAN, half a hole": 1.78, "LAK, whole hole": 1.84}, "mean energy": {"r²SCAN, whole hole": 1.01, "r²SCAN, half a hole": 1.42, "LAK, whole hole": 1.04}}, "run_times": ["r²SCAN ground state, with core levels and field gradients, in VASP, 2 runs (168 to 169 atoms): 651 to 898 s each on 16 vCPUs (Intel Xeon).", "r²SCAN single point with a core hole, and its absorption at that density, in VASP, 2 runs (168 to 169 atoms): 2,545 to 3,139 s each on 16 vCPUs (AMD EPYC).", "r²SCAN single point with half a core hole, and its absorption at that density, in VASP, 2 runs (168 to 169 atoms): 1,958 to 2,738 s each on 16 vCPUs (AMD EPYC, Intel Xeon).", "LAK single point with a core hole, and its absorption at that density, in VASP, 2 runs (168 to 169 atoms): 2,288 to 3,531 s each on 16 vCPUs (AMD EPYC).", "LAK ground state, with core levels and field gradients, in VASP, 2 runs (168 to 169 atoms): 711 to 727 s each on 16 vCPUs (Intel Xeon)."]}